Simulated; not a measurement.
{"formula": "Na2PtTeO6", "space_group": "P-31c", "property": "band gap", "method": {"name": "HSE06, without phonons or spin–orbit coupling, but for the values that name the coupling", "program": "dft", "known_error": "We have no test on such crystals, and in our tests on nine compounds of Pd, Pt or Ir without moments, none an oxide, fluoride or chloride, HSE06 missed the measured gap by 0.3 eV on average, either way."}, "notes": ["If this gap lies between the filled and the empty d levels of Pt, excitations within that shell can absorb light far below it.", "HSE06's band edges were sought on its k-mesh, at points where the ground state's bands lie at or near their edges, and where its own levels pointed to a narrower gap. So a place that symmetry doesn't fix is usually taken from those bands, and is only rough.", "The change that spin–orbit coupling makes to the gap is from HSE06 made self-consistent with it.", "Coordinates of k are in the reciprocal axes of the conventional cell."], "values": {"band_gap_eV": 4.0, "gap_type": "direct", "valence_top_at": "near k = (0.66, −0.33, 0.28)", "conduction_bottom_at": "near k = (0.66, −0.33, 0.28)", "least_direct_gap_eV": 4.0, "band_gap_with_spin_orbit_eV": 3.9, "least_direct_gap_with_spin_orbit_eV": 3.9}, "structure": {"cell": {"a": 5.258, "c": 10.469}, "sites": [["Na", "4f", "1/3", "2/3", 0.5356], ["Pt", "2c", "1/3", "2/3", 0.25], ["Te", "2a", 0, 0, 0.25], ["O", "12i", 0.0337, 0.3251, 0.1462]], "relaxed_in": "r²SCAN", "starting_structure": "a guess, made by putting other elements into another crystal's structure, and relaxing or resizing it with learned potentials"}, "ground_state": {"method": "r²SCAN", "program": "dft", "energy_above_hull_meV_per_atom": 0, "band_gap_eV": 2.67, "band_gap_with_spin_orbit_eV": 2.58, "magnetic_order": "none"}, "run_times": {"this_property": ["HSE06 single point with band energies, 2 runs (20 atoms): 11 s (32 k-points, bands at 1 k-point) and 24 s (48 k-points, bands at 3 k-points) on 16 vCPUs (AMD EPYC).", "HSE06+SOC single point with band energies (20 atoms, 32 k-points, bands at 1 k-point): 98 s on 32 vCPUs (Intel Xeon).", "Together these used 62 vCPU-minutes."]}}